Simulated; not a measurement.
{"formula": "Y3In3Al2", "space_group": "Cmcm", "property": "Bader charges", "method": {"name": "r²SCAN, with Bader's analysis of the density", "program": "our DFT code", "known_error": "In our tests on over 100 crystals, our DFT code's and VASP's mean charges of an element differed by 0.01 e in the median, and by about 0.3 e at most, in perchlorates, where our DFT code's match a calculation with all the electrons."}, "notes": ["Sites are numbered by element in the order of the structure's list, and are given only where an element's atoms differ by 0.05 e or more.", "A Bader charge is not an oxidation state: in a salt it's usually smaller, and in an alloy it also counts how the atoms share the space.", "Our own script averages the atoms' charges, and gives any maximum of the density on a bond between two like atoms of a non-metal or metalloid to those atoms.", "Electrons between the atoms, as in an electride, count as an atom's unless the density has a maximum there."], "values": {"mean_charges_e": {"Y": 1.51, "In": -1.39, "Al": -0.17}, "charges_of_unlike_sites_e": {"In1": -1.72, "In2": -1.23}, "mean_basin_volumes_Å3": {"Y": 18.3, "In": 32.6, "Al": 21.6}}, "structure": {"cell": {"a": 4.527, "b": 11.228, "c": 15.416}, "sites": [["Y", "4c", 0, 0.1508, 0.25], ["Y", "8f", 0, 0.4262, 0.1132], ["In", "4c", 0, 0.8708, 0.25], ["In", "8f", 0, 0.1228, 0.038], ["Al", "8f", 0, 0.2856, 0.612]], "relaxed_in": "r²SCAN", "starting_structure": "a calculated one from the Alexandria database"}, "ground_state": {"method": "r²SCAN", "program": "our DFT code", "energy_above_hull_meV_per_atom": 53, "magnetic_order": "none"}, "run_times": {"this_property": ["Our DFT code, r²SCAN single point with Bader charges (16 atoms, 288 k-points): 16 s on 16 vCPUs (AMD EPYC)."]}}